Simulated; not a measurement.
{"formula": "Ag2ZnSnTe2S2", "space_group": "Fmm2", "property": "Seebeck coefficient against doping and temperature", "of": {"carriers": "electrons"}, "method": {"name": "Boltzmann equation at a constant relaxation time, on HSE06's bands with spin–orbit coupling, as our own script fitted them to its levels and r²SCAN's", "program": "The DFT code and BoltzTraP2 26.3.1", "known_error": "In our tests on five undoped semimetals at 300 K, it had the wrong sign in two, and missed the measured coefficients by 8 to 79 μV/K, while it gave another, Fe₂VAl, a false gap of about 1 eV. In later tests with the DFT code on ScAs and WSi₂, whose bands overlap by over 1 eV, it had the right signs, and missed their small coefficients by up to 7 μV/K. In our tests on 16 doped crystals with gaps under 1 eV in r²SCAN, it missed 66 measured coefficients by 20 μV/K in the median, and nine in ten by under 70."}, "notes": ["BoltzTraP2 interpolated the bands from 478 k-points that symmetry leaves distinct, and misses further points near the edges by about 2 meV.", "The undoped values hang on the gap, and the coefficient above all on the assumption that electrons and holes have the same relaxation time. At 300 K they hold only for a perfect crystal, since a real one's defects can outnumber so few carriers.", "Each mass is that of one parabolic band with as many electrons and the same conductivity or Seebeck coefficient. Those are of the electrons alone, and count the undoped crystal's own among them.", "The values without an axis are for grains of all orientations side by side.", "While one sign of carrier conducts, the coefficient depends on how the relaxation time changes with energy, and not on its length. The second set of values has scattering in proportion to the density of states, which in doped crystals missed measurements by more, nearly always falling short, and sometimes had the wrong sign.", "Doping only moves the Fermi level in the static crystal's bands, which is crude at 10²¹ per cm³. Phonon drag and polarons are left out, and whether the crystal can be so doped or so heated isn't calculated.", "The remaining notes are on the crystal's structure and ground state.", "r²SCAN+rVV10 puts Cu's and Ag's filled d levels too high, so such a compound's gap is typically 0.6 to 1.1 eV too narrow, and can close."], "caution": "Some of these results are doubtful; see the notes after them.", "values": {"net_doping_per_cm3": [1e+18, 1e+19, 1e+20, 1e+21], "seebeck_coefficient_microvolt_per_K": {"300 K": [-234, -83, -47, null], "600 K": [-133, -160, -93, null], "900 K": [-59, -132, -136, null]}, "seebeck_coefficient_with_scattering_by_density_of_states_microvolt_per_K": {"300 K": [-185, -36, 5, null], "600 K": [-185, -82, 13, null], "900 K": [-130, -102, -3, null]}, "seebeck_coefficient_by_axis_microvolt_per_K": {"a": {"300 K": [-236, -84, -48, null], "600 K": [35, -150, -94, null], "900 K": [130, -7, -132, null]}, "b": {"300 K": [-235, -83, -49, null], "600 K": [-242, -166, -98, null], "900 K": [-227, -216, -149, null]}, "c": {"300 K": [-229, -82, -44, null], "600 K": [-238, -162, -81, null], "900 K": [-203, -195, -115, null]}}, "conductivity_over_relaxation_time_1e18_per_ohm_m_s": {"300 K": [0.2, 1.7, 10, null], "600 K": [0.47, 1.5, 9.4, null], "900 K": [1.6, 2.0, 8.6, null]}, "conductivity_over_relaxation_time_by_axis_1e18_per_ohm_m_s": {"a": {"300 K": [0.17, 1.6, 9.4, null], "600 K": [0.55, 1.4, 8.9, null], "900 K": [2.2, 2.3, 8.1, null]}, "b": {"300 K": [0.24, 2.2, 13, null], "600 K": [0.52, 1.9, 12, null], "900 K": [1.6, 2.3, 11, null]}, "c": {"300 K": [0.17, 1.4, 8.0, null], "600 K": [0.34, 1.3, 7.3, null], "900 K": [1.0, 1.4, 6.4, null]}}, "undoped_seebeck_coefficient_microvolt_per_K": {"300 K": -221, "600 K": -84, "900 K": -47}, "undoped_seebeck_coefficient_with_scattering_by_density_of_states_microvolt_per_K": {"300 K": -416, "600 K": -203, "900 K": -133}, "undoped_seebeck_coefficient_by_axis_microvolt_per_K": {"a": {"300 K": 55, "600 K": 125, "900 K": 146}, "b": {"300 K": -405, "600 K": -247, "900 K": -227}, "c": {"300 K": -417, "600 K": -243, "900 K": -203}}, "undoped_conductivity_over_relaxation_time_1e18_per_ohm_m_s": {"300 K": 0.014, "600 K": 0.41, "900 K": 1.6}, "undoped_conductivity_over_relaxation_time_by_axis_1e18_per_ohm_m_s": {"a": {"300 K": 0.017, "600 K": 0.53, "900 K": 2.2}, "b": {"300 K": 0.014, "600 K": 0.42, "900 K": 1.5}, "c": {"300 K": 0.0099, "600 K": 0.28, "900 K": 0.96}}, "undoped_carriers_of_each_sign_per_cm3": {"300 K": 5.5e+16, "600 K": 1.9e+18, "900 K": 9.1e+18}, "fermi_level_above_the_conduction_band_bottom_eV": {"300 K": [0.0, 0.11, 0.34, null], "600 K": [-0.02, 0.08, 0.31, null], "900 K": [0.02, 0.06, 0.27, null]}, "conductivity_mass_in_electron_masses": {"300 K": [0.14, 0.17, 0.28, null], "600 K": [0.17, 0.19, 0.3, null], "900 K": [0.23, 0.24, 0.33, null]}, "seebeck_mass_in_electron_masses": {"300 K": [0.13, 0.13, 0.34, null], "600 K": [0.15, 0.17, 0.35, null], "900 K": [0.22, 0.23, 0.39, null]}, "highest_power_factor_over_relaxation_time_1e10_W_per_m_K2_s": {"300 K": 2.9, "600 K": 11, "900 K": 22}, "doping_at_that_power_factor_per_cm3": {"300 K": 4e+20, "600 K": 4e+20, "900 K": 5e+20}, "seebeck_coefficient_at_that_power_factor_microvolt_per_K": {"300 K": -35, "600 K": -66, "900 K": -91}, "with_a_coefficient_of_at_least_100_microvolt_per_K": {"highest_power_factor_over_relaxation_time_1e10_W_per_m_K2_s": {"300 K": 1.3, "600 K": 7.2, "900 K": 21}, "doping_at_that_power_factor_per_cm3": {"300 K": 3e+18, "600 K": 7e+19, "900 K": 3e+20}, "seebeck_coefficient_at_that_power_factor_microvolt_per_K": {"300 K": -142, "600 K": -101, "900 K": -100}}, "gap_of_these_bands_eV": 0.24}, "structure": {"cell": {"a": 8.039, "b": 8.58, "c": 12.425}, "sites": [["Ag", "8b", 0.25, 0.25, 0], ["Zn", "4a", 0, 0, 0.2076], ["Sn", "4a", 0, 0, 0.7222], ["Te", "8c", 0, 0.2347, 0.3451], ["S", "8d", 0.2492, 0, 0.1051]], "relaxed_in": "r²SCAN+rVV10", "starting_structure": "a calculated one from the Open Quantum Materials Database"}, "ground_state": {"method": "r²SCAN+rVV10", "program": "dft", "energy_above_hull_meV_per_atom": 114, "magnetic_order": "none"}, "notes_on_the_results": {"notes": ["The bands are r²SCAN's, corrected by a fit to HSE06's own levels at 60 k-points. Near the edges the fit misses a point that is left out of it by about 8 meV, on average.", "The bands have a gap of 0.24 eV, against an overlap of 0.06 eV in r²SCAN with spin–orbit coupling. HSE06 was made self-consistent on a thin k-mesh, which can widen a narrow gap by about 0.05 eV.", "Within 0.3 eV of their bottom, the conduction bands have minima at a point near k = (0.03, 0, 0) (one valley, in one spin–orbit branch) and at the zone-boundary point k = (1, 0, 0) (one valley, 0.25 eV higher). Here k is in the reciprocal axes of the conventional cell. Valleys with a barrier of under 15 meV between them count as one. Where the coupling parts the spins, a valley that is named for a point may lie beside it.", "If the real crystal has a gap, even HSE06 may leave it too narrow or closed, since the structure was relaxed without one, which can move the bonds that set it.", "The undoped crystal's own electrons and holes change the coefficient by 10 μV/K or more up to 10¹⁸ per cm³ at 600 K and up to 10¹⁹ at 900 K, and the second set's often at heavier doping and lower temperature too. Those values hang on the gap, and on giving electrons and holes the same relaxation time.", "A null Seebeck coefficient at one doping is where the Fermi level would lie over 0.5 eV beyond the gap, which wasn't calculated.", "The highest power factor is sought among the dopings of 10¹⁷ to 10²¹ per cm³ that give the coefficient the carriers' own sign, and leave the Fermi level within 0.5 eV of the gap. At 300, 600 and 900 K it is still rising at one of those limits. At 300, 600 and 900 K its coefficient is under 100 μV/K in size, so the carriers' own conduction of heat would leave a poor thermoelectric."]}, "run_times": {"this_property": ["r²SCAN single point, 2 runs (8 atoms): 11 s (45 k-points) and 41 s (384 k-points) on 4 vCPUs (Intel Xeon).", "r²SCAN single point with band energies, 4 runs (8 atoms, 200 k-points): from 11 s (bands at 18 k-points) to 3.1 min (bands at 602 k-points) on 4 vCPUs, summing to 4.2 min.", "r²SCAN+SOC single point with band energies, 10 runs (8 atoms, 245 k-points): from 14 s (bands at 4 k-points) to 49 s (bands at 126 k-points) on 16 vCPUs (AMD EPYC), summing to 5.4 min.", "Gaussian-process model of a hybrid's correction to the bands, 4 runs: 2 to 3 s each on 4 vCPUs (Intel Xeon), summing to 9 s.", "HSE06+SOC single point with band energies, 3 runs (8 atoms, 16 k-points, light settings): from 1.9 min (bands at 21 k-points) to 2.3 min (bands at 16 k-points) on 16 vCPUs (AMD EPYC), summing to 6.2 min.", "BoltzTraP2, band interpolation and Boltzmann transport (8 atoms, 8 bands, 478 irreducible k-points): 17 s on 4 vCPUs (Intel Xeon).", "BoltzTraP2, band interpolation and search for valleys (8 atoms, 8 bands, 478 irreducible k-points): 12 s on 4 vCPUs (Intel Xeon).", "Together these used 3.5 vCPU-hours."]}}